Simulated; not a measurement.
{"formula": "NiIrZn", "space_group": "I4mm", "property": "electric field gradients and quadrupole couplings", "method": {"name": "r²SCAN", "program": "our DFT code", "known_error": "These runs use our DFT code's usual PAW data, as the ground state did."}, "notes": ["The gradients are for atoms at rest. Vzz is the tensor's principal value of largest size. A coupling is the size of eQVzz/h, for the isotope's tabulated quadrupole moment Q (Stone, IAEA, INDC(NDS)-0833, 2021).", "Spin–orbit coupling is left out, which can move the gradients at and beside Ir. In our tests it moved some heavy elements' by next to nothing, and Bi's in Bi₂Se₃ by over half.", "The gradients are those of the magnetic state, whose order, uneven filling of the orbitals or slight distortion can give a site a gradient or an asymmetry that the structure's symmetry forbids. Where it makes a site's atoms differ, the largest is given. An NQR line leaves out the hyperfine field of that order, which would split it.", "The remaining notes are on the crystal's structure and ground state.", "The magnetic orders were compared without spin–orbit coupling, which is strong on Ir, and can change which is lowest.", "r²SCAN can give a metal moments that are too large, or that the real one lacks, and can choose the wrong order."], "caution": "Some of these results are doubtful; see the notes after them.", "structure": {"cell": {"a": 2.689, "c": 10.602}, "sites": [["Ni", "2a", 0, 0, 0], ["Ir", "2a", 0, 0, 0.3405], ["Zn", "2a", 0, 0, 0.6618]], "relaxed_in": "r²SCAN", "starting_structure": "a calculated one from the Alexandria database"}, "values": {"sites": {"Ni": {"Vzz_1e21_V_per_m2": -0.58, "asymmetry": 0.0, "isotope": "61Ni", "quadrupole_coupling_size_MHz": 2.27, "highest_NQR_line_MHz": 1.14}, "Ir": {"Vzz_1e21_V_per_m2": 8.38, "asymmetry": 0.0, "Vzz_axis": "along c", "isotope": "191Ir", "quadrupole_coupling_size_MHz": 165, "highest_NQR_line_MHz": 82.6}, "Zn": {"Vzz_1e21_V_per_m2": -2.67, "asymmetry": 0.0, "isotope": "67Zn", "quadrupole_coupling_size_MHz": 7.87, "highest_NQR_line_MHz": 2.36}}}, "ground_state": {"method": "r²SCAN", "program": "our DFT code", "energy_above_hull_meV_per_atom": 90, "magnetic_order": "antiferromagnetic"}, "notes_on_the_results": {"notes": ["By Löwdin's projections in our DFT code, Ir's d orbitals hold 8.16 electrons, and dxy + dx²−y² − (dxz + dyz)/2 − dz² is −0.18, with z along the axis of Vzz. These counts move charge from anions to cations, so they compare only between sites with like neighbours, and to about 0.03 electron. A positive imbalance makes Vzz more positive, but uneven p orbitals, which aren't counted, often outweigh it.", "The gradient at Ir is less sure than the known error says.", "The gradient at Ni is less sure than the known error says. In our repeats of gradients over 0.3 × 10²¹ V/m² that passed our other checks, our DFT code's and VASP's sizes differed by over a quarter at 17 of 48 sites of Ni, against 4% of the sites of most other elements.", "At Ni and Zn, a coarser mesh of k-points may change the gradient by up to a quarter, or by 0.04 × 10²¹ V/m² where it is small."]}, "run_times": {"this_property": ["Our DFT code, r²SCAN single point with electric field gradients (6 atoms, 5,120 k-points, spin-polarised): 5.1 min on 4 vCPUs (Intel Xeon).", "Our DFT code, r²SCAN single point with electric field gradients on a coarser k-mesh as a check (6 atoms, 2,312 k-points, spin-polarised): 53 s on 4 vCPUs (Intel Xeon).", "Our DFT code, r²SCAN single point (6 atoms, 3,200 k-points, spin-polarised): 58 s on 16 vCPUs (Intel Xeon).", "Together these used 40 vCPU-minutes."]}}